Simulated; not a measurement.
{"formula": "Mg4W2O9", "space_group": "C2/c", "property": "a calculation that gave no result", "of": {"calculation": "magnetocrystalline anisotropy", "settings": {"functional": "r2SCAN", "self-consistent": false}}, "method": {"name": "magnetocrystalline anisotropy, for the crystal as relaxed in r²SCAN+U (U = 3 eV on W)", "program": "dft"}, "notes": ["The remaining notes are on the crystal's structure and ground state.", "The gap in r²SCAN+U may be too narrow, but a U on Mo or W can also open a gap in a crystal that is really a metal.", "The magnetic orders were compared without spin–orbit coupling, which is strong on W, and can change which is lowest.", "r²SCAN+U can choose the wrong magnetic order, or give one to a crystal that really has none.", "A U can give moments to a compound with one d electron that really has none, as it does the metal SrVO₃, and VO₂, whose ions really pair."], "caution": "The crystal's structure or ground state is in some doubt; see the notes after the results.", "structure": {"cell": {"a": 8.996, "b": 5.123, "c": 13.932, "beta": 90.87}, "sites": [["Mg", "8f", 0.1694, 0.0043, 0.3109], ["Mg", "8f", 0.1724, 0.0027, 0.5177], ["W", "8f", 0.0031, 0.493, 0.6444], ["O", "4e", 0, 0.2174, 0.25], ["O", "8f", 0.0119, 0.1749, 0.9137], ["O", "8f", 0.1481, 0.3564, 0.751], ["O", "8f", 0.1549, 0.301, 0.4165], ["O", "8f", 0.1741, 0.3466, 0.0857]], "relaxed_in": "r²SCAN+U (U = 3 eV on W)", "starting_structure": "a calculated one from the Alexandria database"}, "ground_state": {"method": "r²SCAN+U", "program": "dft", "energy_above_hull_meV_per_atom": 64, "magnetic_order": "ferromagnetic", "kind_of_order_is_decided_in_this_method": false}, "notes_on_the_results": {"notes": ["The anisotropy is not settled, since second variation couldn't be solved, and self-consistent runs alone aren't made for an order of so low a symmetry. The finest k-mesh has 54 points, with a smearing of 0.05 eV.", "The remaining notes are on the crystal's structure and ground state.", "The lowest calculated mixture of competing phases rests on the fitted energy of W, with which that metal's compounds are usually off by 0.1 eV for each of its atoms, and seldom by over 0.3. Alloys and other metal-rich compounds of W are left out in r²SCAN+U, and one of them might lower the mixture.", "The magnetic order is undecided, since the lowest states are too close to rank with confidence.", "The gap depends on the order: in r²SCAN+U and on the same k-points, another state, with opposed spins and no net moment, has a gap that is 0.08 eV wider.", "A U works against bonds between atoms of Mo or W, and favours moments in their place: in our tests with r²SCAN, it removed the pairs of MoO₂'s measured structure, and took the real La₂Mo₂O₇ from 9 to 67 meV per atom above the hull. Here such atoms have moments and lie near enough to bond, so those moments, the structure and any gap may be false, and the crystal may seem more stable than it is."]}, "run_times": {"this_calculation": ["r²SCAN single point with force-theorem magnetic anisotropy, stopped by an error (30 atoms, 30 k-points, spin-polarised): 47 s on 16 vCPUs (AMD EPYC).", "r²SCAN single point, 2 runs (30 atoms, spin-polarised): 22 s (30 k-points) and 36 s (54 k-points) on 16 vCPUs (AMD EPYC).", "pymatgen, Ewald sums of magnetic dipoles: 1 s on 4 vCPUs (AMD EPYC).", "Together these used 28 vCPU-minutes."]}}